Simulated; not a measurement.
{"step": "BHCl* → BCl* + H*", "face": "Rh(211)", "about": "Part of a network of reactions for the thermal atomic layer deposition of Rh on itself. The slab was cut from the crystal at rev-vdW-DF2's lattice (a = 3.811 Å), and is 8.4 Å thick, with its lowest 50% of atoms held. It has (111) terraces three atoms wide, between (100) steps. In rev-vdW-DF2's tests of this slab with Cl, CO and an adatom, a finer k-mesh than the energies' moved an energy of adsorption by up to 0.02 eV (1.3%), a wider cell (where the site was the same) by 0.006 eV (0.4%), and more held layers by 0.03 eV (1.7%), where the percentages are of those energies' mean size. The clean slab has no moment in rev-vdW-DF2, but r²SCAN+rVV10 has a magnetic state that is 2 meV an atom lower, which isn't used.", "method": "Plane-wave PAW DFT in our DFT code. rev-vdW-DF2 made the structures and vibrations, from starts that learned potentials proposed, and r²SCAN+rVV10, optB88-vdW and RPBE are single points on those structures. optB88-vdW is close kin to rev-vdW-DF2, so their agreement shows little, and RPBE has no dispersion, so it binds large fragments too weakly. A star marks what is adsorbed. Each fragment is alone in its cell on a clean face, where a film that grows is crowded and rough. Energies are electronic, with no zero-point energy unless they say so. The slab is Rh72, with its lowest 36 atoms held, in a cell of 1.07 nm² by 25 Å, with a dipole correction. Its k-mesh is 2×2 shifted for structures and 3×3 for energies, which are extrapolated from a Gaussian smearing of 0.2 eV. Each energy had a search for lower electronic states. rev-vdW-DF2's also tested for a magnet, and the other methods have spin only where it found one. Wavenumbers are with the slab held still, so by the reduced mass the stretch of a bond to one of its atoms is too low, by up to about half where that atom is much the lighter. Reactants and products are each at their lowest found, and apart, from runs that aren't among those timed here. Atoms count as bonded within 1.22 times the sum of their covalent radii plus 0.1 Å, and hollows of different stacking aren't told apart.", "search": "The learned potential PET-MAD began 18 scans and 40 guesses with the bonds half made, and refined the lowest, which it also tried at 24 other places. Another learned potential climbed from 32 copies of the lowest tops. A second search began from a low pose of BHCl* that DFT had relaxed. DFT tried 4 of the lowest paths, and a lower one may exist. Moves between sites and conformers are taken to be faster than the step. One calculator jumped between all these structures, which is the likely cause of any warning on its trajectory's energy.", "known_errors": ["Against 15 barriers of small molecules on Ru, Rh, Ir and NiAl, derived from measurements (three are those of functionals that match molecular beams, one of them RPBE), the mean absolute error was 0.41 eV (46% of the mean size) in rev-vdW-DF2, 0.50 (55%) in r²SCAN+rVV10, 0.35 (39%) in optB88-vdW and 0.16 (18%) in RPBE. On average rev-vdW-DF2 put the 7 from the gas 0.56 eV (77%) too low, the 5 splittings on the surface 0.29 eV (31%) too low and the 3 recombinations 0.28 eV (22%) too high. In rev-vdW-DF2, 29 differences between them of over 0.2 eV (0.87 on average) were 58% off, and 86% had the right sign. So rev-vdW-DF2 missed our pass mark (0.2 eV and 25%, with differences under 50% off and 85% right in sign). RPBE met it. Trends between faces are barely tested. No measured case had a halogen, a precursor or a large ligand, or was on Mo or a silicide.", "A random 162 steps were searched again on PET-MAD alone, about three times as hard and from another seed. In rev-vdW-DF2 its top was over 0.1 eV lower (about 14% of a typical barrier) in 24, and that much higher in 11. Only 10 of the lower ones were converged saddles that lead to the products, and those were at most 0.5 eV lower.", "As a test of the program alone, VASP made r²SCAN+rVV10 single points on the same structures for 1099 steps of smaller fragments without spin. Its barriers differed from our DFT code's by a mean 0.004 eV (0.6% of their mean size), and by at most 0.03."], "outcome": "The top is a saddle that was converged on DFT's forces, with a negative curvature along its mode. DFT relaxations from its two sides gave the structures before and after it. Those could stop at 0.05 eV/Å, so either may be a shelf and no true minimum.", "top_above_the_reactants_eV": {"rev-vdW-DF2": 0.03, "r²SCAN+rVV10": 0.03, "optB88-vdW": 0.03, "RPBE": 0.01, "range": "0.02 eV, of values near zero (0.00 eV without RPBE)"}, "reaction_energy_eV": {"rev-vdW-DF2": -0.46, "r²SCAN+rVV10": -0.47, "optB88-vdW": -0.46, "RPBE": -0.5, "range": "0.04 eV, 8% of their mean size (0.01 eV without RPBE)", "signs": "agree"}, "rates": {"about": "By transition-state theory, at kT/h over the highest in free energy of the top and the two sides, with no tunnelling, diffusion or count of equivalent paths. Where two fragments meet, a constant is per site, and is to be multiplied by both coverages. The adsorbate's atoms vibrate harmonically on a rigid slab, with imaginary modes and those under 50 cm⁻¹ raised to that, which understates the entropy of what is loosely bound.", "°C": [200, 300, 400], "forward": "In every method its free energy only falls, so it's at the theory's ceiling of kT/h, about 1e13 per s.", "backward": {"rev-vdW-DF2_zero_point_change_to_the_top_eV": -0.01, "rev-vdW-DF2_prefactor_over_the_top_at_300_°C_per_s": "4.8e+12", "log10_rate_constant_per_s": {"rev-vdW-DF2": [7.4, 8.4, 9.1], "r²SCAN+rVV10": [7.2, 8.2, 8.9], "optB88-vdW": [7.4, 8.3, 9.0], "RPBE": [6.9, 8.0, 8.7], "range": [0.5, 0.4, 0.4], "range_without_RPBE": [0.2, 0.2, 0.2]}}}, "in_rev-vdW-DF2": {"apart": {"BHCl*": "B to 3 Rh; H to 1 Rh; Cl to 2 Rh", "BCl*": "B to 4 Rh; Cl to 1 Rh", "H*": "H to 2 Rh"}, "along_the_path": {"before": {"eV_against_the_top_on_the_structures_mesh": -0.03, "parting_B1–H2_Å": 1.42, "bonded": "B to 3 Rh; H to 1 Rh; Cl to 2 Rh"}, "top": {"eV_against_the_top_on_the_structures_mesh": 0.0, "parting_B1–H2_Å": 1.74, "bonded": "B to 3 Rh; H to 1 Rh; Cl to 2 Rh"}, "after": {"eV_against_the_top_on_the_structures_mesh": -0.26, "parting_B1–H2_Å": 3.27, "bonded": "B to 3 Rh; H to 3 Rh; Cl to 2 Rh"}}, "at_the_top": {"bonds_to_the_slab_Å": {"B1–Rh(s)": [2.06, 2.08, 2.08], "H2–Rh(s)": [1.6], "Cl3–Rh(s)": [2.64, 2.64]}, "own_bonds_Å": {"B1–Cl3": 1.87}, "bader_charge_e": 0.04, "bader_charges_e": {"B1": 0.72, "H2": -0.09, "Cl3": -0.59}, "work_function_eV": {"clean": 5.15, "with_it": 5.0}, "d_band_centre_of_the_bonded_atoms_when_clean_eV": -1.76, "largest_move_of_a_slab_atom_Å": 0.19, "wavenumbers_cm-1": "322i 81 139 234 342 370 418 705 1934", "structure_Å": "B1 0.00 0.00 0.20; H2 0.97 1.19 1.02; Cl3 -0.68 -0.83 1.73; Rh(s) -1.24 0.64 -1.34; Rh(s) 0.88 -1.09 -1.34; Rh(s) 1.22 1.49 -0.54; Rh(s) -2.69 -1.10 0.04; Rh(s) -0.54 -2.86 0.04"}}, "run_times": ["a search for a fragment's poses with the learned potential PET-MAD (75 atoms): 425 s on 16 vCPUs (Intel Xeon).", "a search for a step's saddles with the learned potential PET-MAD, 2 runs (75 atoms): 648 to 1,316 s each on 16 vCPUs (Intel Xeon).", "rev-vdW-DF2 search for a saddle and its ends in our DFT code, with the learned potential PET-MAD choosing the steps, 3 runs (75 atoms): 165 to 2,524 s each on 16 vCPUs (AMD EPYC, Intel Xeon).", "rev-vdW-DF2 relaxation of a slab in our DFT code (72 atoms): 34 s on 16 vCPUs (AMD EPYC).", "rev-vdW-DF2 single point on a slab in our DFT code, with a search for lower electronic states, 3 runs (72 to 75 atoms): 25 to 966 s each on 16 vCPUs (AMD EPYC, Intel Xeon).", "r²SCAN+rVV10 single point on a slab in our DFT code, with a search for lower electronic states, 2 runs (72 to 75 atoms): 122 to 354 s each on 16 vCPUs (AMD EPYC, Intel Xeon).", "optB88-vdW single point on a slab in our DFT code, with a search for lower electronic states, 2 runs (72 to 75 atoms): 38 to 50 s each on 16 vCPUs (AMD EPYC).", "RPBE single point on a slab in our DFT code, with a search for lower electronic states, 2 runs (72 to 75 atoms): 29 to 89 s each on 16 vCPUs (AMD EPYC, Intel Xeon).", "searches for saddles and their ends with a learned potential, and not DFT (75 atoms): 26 s on one shared H100.", "rev-vdW-DF2 force constants of an adsorbate by finite differences in our DFT code (75 atoms): 430 s on 16 vCPUs (Intel Xeon)."]}